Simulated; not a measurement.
{"material": "Mg₀.₃₇₅Zn₀.₆₂₅O/Cd₀.₁₈₇₅Zn₀.₈₁₂₅O on Mg₀.₀₆₂₅Zn₀.₉₃₇₅O(10−10)", "family": "junctions of wurtzite nitrides and oxides", "design": {"substrate": "Mg0.0625Zn0.9375O", "face": "10-10", "first": "Mg0.375Zn0.625O", "second": "Cd0.1875Zn0.8125O"}, "junction": "Mg₀.₃₇₅Zn₀.₆₂₅O/Cd₀.₁₈₇₅Zn₀.₈₁₂₅O on Mg₀.₀₆₂₅Zn₀.₉₃₇₅O(10−10)", "substrate": "Mg0.0625Zn0.9375O", "face": "10-10", "method": "VASP. Each layer is strained to the substrate's lattice and relaxed in r²SCAN+rVV10. Its band edges are HSE06's, plus the shift that spin–orbit coupling gives the valence edge in r²SCAN. A superlattice of the two, relaxed in r²SCAN, lines them up. An alloy's conduction edge is the centre of its lowest unfolded valley.", "check_against_measurements": {"summary": "Against ten measured wurtzite junctions, all with GaN or ZnO as one side, changes in the barrier for holes were worse than predicting none. That comes from ScAlN on GaN, which missed a second-hand value (Jin et al., 2020, as quoted by Lonergan et al., 2026) by 0.79 eV. Our DFT code gives the same barrier within 0.01, and the cause is unchecked. Scandium was left out of these rules after that was seen. The other nine missed by 0.07 on average, where their measured barriers average only 0.11 and none is over 0.25, so they miss the bar too. Of four barriers for electrons, two came out at about half the measured value, and one at over twice it. Larger barriers are unchecked, and the gaps weren't scored.", "properties": {"barrier for electrons": {"bar": "missed, with only four measured junctions against the six needed, which were 0.18 eV off on barriers that average 0.33", "least_change_taken_as_resolved": "0.35 eV"}, "barrier for holes": {"bar": "missed, with an error in a change of 0.25 eV, or 0.09 without one junction with scandium, where predicting no change has 0.17 and the bar is half of that", "least_change_taken_as_resolved": "0.35 eV"}}, "failed": {"barrier for holes, counting one junction with scandium, which was then left out of the family": "an error in a change of 0.25 eV, against a bar of 0.09 and 0.17 for predicting no change"}}, "limits": "The atoms are at rest and the interfaces abrupt. Each layer is taken as coherent and uniform, whether or not it could be grown so. This method's gaps are mostly too small, by up to about 0.3 eV in cubic III–V compounds, 0.5 in cubic II–VI ones and 0.9 in ZnO, so it can close a narrow gap that is really open. An alloy's small cell can split its top valence bands without any strain, which lifts its valence edge. The small cell also mixes the valleys, so the conduction edge can lie 0.3 eV above the cell's lowest level, and is then uncertain by about 0.1.", "definition": "A barrier is the step in energy that a carrier meets in passing from the first layer into the second, as the mean of the superlattice's two interfaces. For electrons it is the second layer's conduction edge less the first's, and for holes the first layer's valence edge less the second's.", "barriers_eV": {"HSE06": {"electrons": -0.888, "holes": -0.475}, "HSE06 with spin–orbit coupling": {"electrons": -0.888, "holes": -0.469}}, "alignment_as_calculated": "of type I, with both carriers in the second layer", "first_layer": {"material": "Mg0.375Zn0.625O", "cell": "one special quasirandom structure of 32 atoms", "unstrained_a_by_Vegards_law_A": 3.231, "mean_strain_in_plane_percent": 0.02, "strain_along_growth_axis_percent": 0.07, "mean_tensile_stress_in_plane_GPa": 0.7, "mean_bond_lengths_A": {"Mg–O": 1.962, "Zn–O": 1.977}, "band_gap_eV": {"HSE06": 3.321, "HSE06 with spin–orbit coupling": 3.312}, "HSE06_valleys_above_conduction_edge_eV": {"Γ": [0.0], "U": [4.43, 4.42, 4.43], "M": [5.11, 5.11, 5.1], "K": [5.93]}, "r2SCAN_splitting_of_top_two_valence_bands_by_strain_and_the_cells_low_symmetry_eV": 0.035, "structure_before_relaxing": {"cell_A": [[10.426, 0.0, 0.0], [0.0, 6.458, 0.0], [0.0, -3.229, 5.596]], "symbols": ["Mg", "O", "Zn", "O", "Zn", "O", "Mg", "O", "Zn", "O", "Zn", "O", "Zn", "O", "Zn", "O", "Zn", "O", "Mg", "O", "Zn", "O", "Zn", "O", "Zn", "O", "Mg", "O", "Mg", "O", "Mg", "O"], "positions_A": [[1.303, 0.0, 1.865], [3.258, 0.0, 1.865], [3.91, 1.614, 0.933], [0.652, 1.614, 0.933], [1.303, -1.614, 4.663], [3.258, -1.614, 4.663], [3.91, 0.0, 3.73], [0.652, 0.0, 3.73], [1.303, 3.229, 1.865], [3.258, 3.229, 1.865], [3.91, 4.844, 0.933], [0.652, 4.844, 0.933], [1.303, 1.614, 4.663], [3.258, 1.614, 4.663], [3.91, 3.229, 3.73], [0.652, 3.229, 3.73], [6.516, 0.0, 1.865], [8.471, 0.0, 1.865], [9.123, 1.614, 0.933], [5.865, 1.614, 0.933], [6.516, -1.614, 4.663], [8.471, -1.614, 4.663], [9.123, 0.0, 3.73], [5.865, 0.0, 3.73], [6.516, 3.229, 1.865], [8.471, 3.229, 1.865], [9.123, 4.844, 0.933], [5.865, 4.844, 0.933], [6.516, 1.614, 4.663], [8.471, 1.614, 4.663], [9.123, 3.229, 3.73], [5.865, 3.229, 3.73]]}, "structure_after_relaxing": {"cell_A": [[10.426, 0.0, 0.0], [0.0, 6.458, 0.0], [0.0, -3.229, 5.6]], "symbols": ["Mg", "O", "Zn", "O", "Zn", "O", "Mg", "O", "Zn", "O", "Zn", "O", "Zn", "O", "Zn", "O", "Zn", "O", "Mg", "O", "Zn", "O", "Zn", "O", "Zn", "O", "Mg", "O", "Mg", "O", "Mg", "O"], "positions_A": [[1.283, -0.001, 1.862], [3.251, -0.001, 1.879], [3.91, 1.592, 0.928], [0.636, 1.6, 0.936], [1.289, -1.626, 4.679], [3.273, -1.613, 4.664], [3.885, -0.004, 3.731], [0.682, 0.0, 3.731], [1.292, 3.223, 1.849], [3.277, 3.223, 1.856], [3.906, 4.859, 0.941], [0.643, 4.851, 0.939], [1.3, 1.619, 4.683], [3.287, 1.61, 4.667], [3.898, 3.233, 3.729], [0.649, 3.222, 3.725], [6.523, -0.006, 1.89], [8.509, -0.001, 1.865], [9.086, 1.623, 0.933], [5.896, 1.608, 0.928], [6.512, -1.602, 4.645], [8.494, -1.619, 4.667], [9.115, 0.014, 3.749], [5.854, 0.013, 3.738], [6.51, 3.236, 1.867], [8.494, 3.229, 1.868], [9.094, 4.835, 0.933], [5.892, 4.85, 0.926], [6.498, 1.613, 4.664], [8.467, 1.63, 4.675], [9.097, 3.228, 3.727], [5.887, 3.224, 3.733]]}}, "second_layer": {"material": "Cd0.1875Zn0.8125O", "cell": "one special quasirandom structure of 32 atoms", "unstrained_a_by_Vegards_law_A": 3.297, "mean_strain_in_plane_percent": -2.13, "strain_along_growth_axis_percent": 2.66, "mean_tensile_stress_in_plane_GPa": -3.0, "mean_bond_lengths_A": {"Cd–O": 2.157, "Zn–O": 1.972}, "band_gap_eV": {"HSE06": 1.958, "HSE06 with spin–orbit coupling": 1.955}, "HSE06_valleys_above_conduction_edge_eV": {"Γ": [0.0], "U": [4.75, 4.84, 4.75], "M": [5.06, 5.25, 5.06], "K": [6.64]}, "r2SCAN_splitting_of_top_two_valence_bands_by_strain_and_the_cells_low_symmetry_eV": 0.114, "structure_before_relaxing": {"cell_A": [[10.426, 0.0, 0.0], [0.0, 6.458, 0.0], [0.0, -3.229, 5.785]], "symbols": ["Cd", "O", "Zn", "O", "Zn", "O", "Zn", "O", "Cd", "O", "Zn", "O", "Zn", "O", "Cd", "O", "Zn", "O", "Zn", "O", "Zn", "O", "Zn", "O", "Zn", "O", "Zn", "O", "Zn", "O", "Zn", "O"], "positions_A": [[1.303, 0.0, 1.928], [3.258, 0.0, 1.928], [3.91, 1.614, 0.964], [0.652, 1.614, 0.964], [1.303, -1.614, 4.821], [3.258, -1.614, 4.821], [3.91, 0.0, 3.857], [0.652, 0.0, 3.857], [1.303, 3.229, 1.928], [3.258, 3.229, 1.928], [3.91, 4.844, 0.964], [0.652, 4.844, 0.964], [1.303, 1.614, 4.821], [3.258, 1.614, 4.821], [3.91, 3.229, 3.857], [0.652, 3.229, 3.857], [6.516, 0.0, 1.928], [8.471, 0.0, 1.928], [9.123, 1.614, 0.964], [5.865, 1.614, 0.964], [6.516, -1.614, 4.821], [8.471, -1.614, 4.821], [9.123, 0.0, 3.857], [5.865, 0.0, 3.857], [6.516, 3.229, 1.928], [8.471, 3.229, 1.928], [9.123, 4.844, 0.964], [5.865, 4.844, 0.964], [6.516, 1.614, 4.821], [8.471, 1.614, 4.821], [9.123, 3.229, 3.857], [5.865, 3.229, 3.857]]}, "structure_after_relaxing": {"cell_A": [[10.426, 0.0, 0.0], [0.0, 6.458, 0.0], [0.0, -3.229, 5.863]], "symbols": ["Cd", "O", "Zn", "O", "Zn", "O", "Zn", "O", "Cd", "O", "Zn", "O", "Zn", "O", "Cd", "O", "Zn", "O", "Zn", "O", "Zn", "O", "Zn", "O", "Zn", "O", "Zn", "O", "Zn", "O", "Zn", "O"], "positions_A": [[1.358, -0.003, 1.981], [3.55, -0.004, 1.99], [3.996, 1.608, 0.922], [0.493, 1.577, 0.82], [1.223, -1.599, 4.914], [3.203, -1.504, 4.996], [3.911, -0.002, 3.945], [0.591, -0.002, 3.989], [1.231, 3.227, 1.963], [3.414, 3.225, 1.82], [3.997, 4.842, 0.922], [0.494, 4.876, 0.818], [1.221, 1.595, 4.911], [3.202, 1.499, 4.997], [3.907, 3.226, 3.905], [0.616, 3.228, 4.02], [6.458, 0.002, 1.991], [8.44, 0.003, 2.01], [8.986, 1.598, 0.954], [5.971, 1.617, 0.93], [6.526, -1.595, 4.888], [8.48, -1.6, 4.901], [9.053, 0.006, 3.898], [5.888, 0.002, 3.901], [6.55, 3.228, 1.946], [8.528, 3.231, 1.998], [8.986, 4.866, 0.956], [5.972, 4.841, 0.932], [6.527, 1.599, 4.889], [8.48, 1.61, 4.902], [9.05, 3.235, 3.925], [6.088, 3.231, 3.867]]}}, "superlattice_before_relaxing": {"cell_A": [[10.426, 0.0, 0.0], [0.0, 6.458, 0.0], [0.0, 0.0, 22.926]], "symbols": ["Mg", "O", "Zn", "O", "Zn", "O", "Mg", "O", "Zn", "O", "Zn", "O", "Zn", "O", "Zn", "O", "Zn", "O", "Mg", "O", "Zn", "O", "Zn", "O", "Zn", "O", "Mg", "O", "Mg", "O", "Mg", "O", "Mg", "O", "Zn", "O", "Zn", "O", "Mg", "O", "Zn", "O", "Zn", "O", "Zn", "O", "Zn", "O", "Zn", "O", "Mg", "O", "Zn", "O", "Zn", "O", "Zn", "O", "Mg", "O", "Mg", "O", "Mg", "O", "Cd", "O", "Zn", "O", "Zn", "O", "Zn", "O", "Cd", "O", "Zn", "O", "Zn", "O", "Cd", "O", "Zn", "O", "Zn", "O", "Zn", "O", "Zn", "O", "Zn", "O", "Zn", "O", "Zn", "O", "Zn", "O", "Cd", "O", "Zn", "O", "Zn", "O", "Zn", "O", "Cd", "O", "Zn", "O", "Zn", "O", "Cd", "O", "Zn", "O", "Zn", "O", "Zn", "O", "Zn", "O", "Zn", "O", "Zn", "O", "Zn", "O", "Zn", "O"], "positions_A": [[1.283, 6.457, 1.862], [3.251, 6.457, 1.879], [3.91, 1.592, 0.928], [0.636, 1.6, 0.936], [1.289, 4.832, 4.679], [3.273, 4.845, 4.664], [3.885, 6.454, 3.731], [0.682, 0.0, 3.731], [1.292, 3.223, 1.849], [3.277, 3.223, 1.856], [3.906, 4.859, 0.941], [0.643, 4.851, 0.939], [1.3, 1.619, 4.683], [3.287, 1.61, 4.667], [3.898, 3.233, 3.729], [0.649, 3.222, 3.725], [6.523, 6.452, 1.89], [8.509, 6.457, 1.865], [9.086, 1.623, 0.933], [5.896, 1.608, 0.928], [6.512, 4.856, 4.645], [8.494, 4.839, 4.667], [9.115, 0.014, 3.749], [5.854, 0.013, 3.738], [6.51, 3.236, 1.867], [8.494, 3.229, 1.868], [9.094, 4.835, 0.933], [5.892, 4.85, 0.926], [6.498, 1.613, 4.664], [8.467, 1.63, 4.675], [9.097, 3.228, 3.727], [5.887, 3.224, 3.733], [1.283, 3.228, 7.462], [3.251, 3.228, 7.479], [3.91, 4.821, 6.528], [0.636, 4.829, 6.537], [1.289, 1.603, 10.279], [3.273, 1.616, 10.264], [3.885, 3.225, 9.331], [0.682, 3.229, 9.331], [1.292, 6.452, 7.449], [3.277, 6.452, 7.456], [3.906, 1.63, 6.541], [0.643, 1.622, 6.539], [1.3, 4.848, 10.283], [3.287, 4.839, 10.267], [3.898, 0.004, 9.33], [0.649, 6.451, 9.326], [6.523, 3.223, 7.491], [8.509, 3.228, 7.465], [9.086, 4.852, 6.533], [5.896, 4.837, 6.528], [6.512, 1.627, 10.245], [8.494, 1.61, 10.267], [9.115, 3.243, 9.349], [5.854, 3.242, 9.338], [6.51, 0.007, 7.467], [8.494, 0.0, 7.468], [9.094, 1.606, 6.533], [5.892, 1.621, 6.526], [6.498, 4.842, 10.264], [8.467, 4.859, 10.275], [9.097, 6.457, 9.327], [5.887, 6.453, 9.333], [1.358, 6.455, 13.181], [3.55, 6.454, 13.191], [3.996, 1.608, 12.123], [0.493, 1.577, 12.02], [1.223, 4.859, 16.114], [3.203, 4.954, 16.197], [3.911, 6.456, 15.145], [0.591, 6.456, 15.189], [1.231, 3.227, 13.163], [3.414, 3.225, 13.02], [3.997, 4.842, 12.123], [0.494, 4.876, 12.019], [1.221, 1.595, 16.111], [3.202, 1.499, 16.198], [3.907, 3.226, 15.106], [0.616, 3.228, 15.221], [6.458, 0.002, 13.192], [8.44, 0.003, 13.21], [8.986, 1.598, 12.154], [5.971, 1.617, 12.13], [6.526, 4.863, 16.089], [8.48, 4.858, 16.102], [9.053, 0.006, 15.099], [5.888, 0.002, 15.102], [6.55, 3.228, 13.146], [8.528, 3.231, 13.198], [8.986, 4.866, 12.156], [5.972, 4.841, 12.132], [6.527, 1.599, 16.09], [8.48, 1.61, 16.103], [9.05, 3.235, 15.125], [6.088, 3.231, 15.068], [1.358, 3.226, 19.044], [3.55, 3.225, 19.053], [3.996, 4.836, 17.985], [0.493, 4.806, 17.883], [1.223, 1.63, 21.977], [3.203, 1.725, 22.06], [3.911, 3.227, 21.008], [0.591, 3.227, 21.052], [1.231, 6.456, 19.026], [3.414, 6.454, 18.883], [3.997, 1.613, 17.986], [0.494, 1.647, 17.881], [1.221, 4.824, 21.974], [3.202, 4.728, 22.06], [3.907, 6.455, 20.968], [0.616, 6.457, 21.083], [6.458, 3.231, 19.054], [8.44, 3.232, 19.073], [8.986, 4.827, 18.017], [5.971, 4.846, 17.993], [6.526, 1.634, 21.951], [8.48, 1.629, 21.964], [9.053, 3.235, 20.961], [5.888, 3.231, 20.964], [6.55, 6.457, 19.009], [8.528, 0.002, 19.061], [8.986, 1.637, 18.019], [5.972, 1.612, 17.995], [6.527, 4.828, 21.952], [8.48, 4.839, 21.965], [9.05, 0.006, 20.988], [6.088, 0.002, 20.93]]}, "superlattice_after_relaxing": {"cell_A": [[10.426, 0.0, 0.0], [0.0, 6.458, 0.0], [0.0, 0.0, 22.926]], "symbols": ["Mg", "O", "Zn", "O", "Zn", "O", "Mg", "O", "Zn", "O", "Zn", "O", "Zn", "O", "Zn", "O", "Zn", "O", "Mg", "O", "Zn", "O", "Zn", "O", "Zn", "O", "Mg", "O", "Mg", "O", "Mg", "O", "Mg", "O", "Zn", "O", "Zn", "O", "Mg", "O", "Zn", "O", "Zn", "O", "Zn", "O", "Zn", "O", "Zn", "O", "Mg", "O", "Zn", "O", "Zn", "O", "Zn", "O", "Mg", "O", "Mg", "O", "Mg", "O", "Cd", "O", "Zn", "O", "Zn", "O", "Zn", "O", "Cd", "O", "Zn", "O", "Zn", "O", "Cd", "O", "Zn", "O", "Zn", "O", "Zn", "O", "Zn", "O", "Zn", "O", "Zn", "O", "Zn", "O", "Zn", "O", "Cd", "O", "Zn", "O", "Zn", "O", "Zn", "O", "Cd", "O", "Zn", "O", "Zn", "O", "Cd", "O", "Zn", "O", "Zn", "O", "Zn", "O", "Zn", "O", "Zn", "O", "Zn", "O", "Zn", "O", "Zn", "O"], "positions_A": [[1.282, 6.457, 1.872], [3.253, 6.453, 1.86], [3.896, 1.626, 0.945], [0.613, 1.606, 1.001], [1.277, 4.845, 4.667], [3.268, 4.86, 4.669], [3.886, 6.451, 3.717], [0.668, 0.007, 3.725], [1.283, 3.227, 1.888], [3.266, 3.226, 1.905], [3.892, 4.824, 0.939], [0.614, 4.849, 1.002], [1.29, 1.624, 4.664], [3.283, 1.6, 4.664], [3.903, 3.237, 3.764], [0.622, 3.232, 3.746], [6.506, 6.454, 1.845], [8.484, 6.461, 1.837], [9.077, 1.626, 0.909], [5.882, 1.613, 0.865], [6.504, 4.865, 4.639], [8.483, 4.847, 4.662], [9.098, 0.022, 3.73], [5.849, 0.019, 3.706], [6.501, 3.234, 1.835], [8.475, 3.231, 1.848], [9.078, 4.836, 0.911], [5.878, 4.847, 0.861], [6.494, 1.611, 4.653], [8.455, 1.636, 4.669], [9.078, 3.234, 3.713], [5.89, 3.226, 3.714], [1.282, 3.235, 7.41], [3.248, 3.233, 7.483], [3.908, 4.83, 6.534], [0.615, 4.833, 6.512], [1.287, 1.6, 10.184], [3.279, 1.606, 10.276], [3.874, 3.224, 9.338], [0.684, 3.234, 9.26], [1.282, 6.462, 7.389], [3.27, 6.461, 7.45], [3.905, 1.635, 6.538], [0.626, 1.636, 6.509], [1.298, 4.865, 10.182], [3.293, 4.852, 10.274], [3.896, 0.007, 9.313], [0.639, 6.46, 9.243], [6.514, 3.228, 7.505], [8.496, 3.236, 7.469], [9.067, 4.864, 6.535], [5.893, 4.849, 6.532], [6.499, 1.634, 10.28], [8.463, 1.619, 10.271], [9.123, 3.249, 9.363], [5.836, 3.248, 9.362], [6.508, 0.018, 7.491], [8.487, 0.011, 7.482], [9.081, 1.612, 6.532], [5.89, 1.626, 6.521], [6.495, 4.84, 10.295], [8.44, 4.864, 10.269], [9.102, 6.466, 9.35], [5.879, 6.453, 9.363], [1.327, 6.459, 13.172], [3.52, 6.458, 13.204], [4.0, 1.581, 12.106], [0.511, 1.575, 11.949], [1.24, 4.86, 16.144], [3.22, 4.937, 16.19], [3.916, 6.448, 15.147], [0.61, 6.454, 15.205], [1.202, 3.228, 13.135], [3.389, 3.226, 12.953], [3.994, 4.874, 12.114], [0.518, 4.883, 11.947], [1.24, 1.591, 16.145], [3.219, 1.503, 16.19], [3.886, 3.219, 15.047], [0.65, 3.225, 15.221], [6.485, -0.01, 13.227], [8.477, -0.002, 13.229], [8.997, 1.596, 12.171], [5.977, 1.613, 12.202], [6.534, 4.853, 16.097], [8.494, 4.846, 16.106], [9.071, -0.002, 15.12], [5.898, -0.006, 15.123], [6.56, 3.232, 13.182], [8.553, 3.233, 13.21], [9.005, 4.864, 12.163], [5.973, 4.84, 12.19], [6.535, 1.594, 16.095], [8.494, 1.608, 16.105], [9.08, 3.228, 15.134], [6.074, 3.224, 15.092], [1.355, 3.223, 19.113], [3.547, 3.214, 19.043], [3.992, 4.831, 17.988], [0.522, 4.809, 17.923], [1.231, 1.642, 22.074], [3.201, 1.738, 22.038], [3.942, 3.217, 20.99], [0.582, 3.225, 21.131], [1.226, 6.452, 19.114], [3.408, 6.444, 18.902], [3.992, 1.596, 17.988], [0.521, 1.636, 17.924], [1.23, 4.809, 22.073], [3.2, 4.702, 22.032], [3.926, 6.45, 20.994], [0.618, 6.455, 21.19], [6.465, 3.218, 19.029], [8.453, 3.225, 19.054], [9.007, 4.82, 18.013], [5.971, 4.84, 17.995], [6.549, 1.632, 21.929], [8.513, 1.625, 21.958], [9.047, 3.228, 20.933], [5.921, 3.225, 20.938], [6.557, 6.447, 19.0], [8.542, -0.004, 19.051], [9.007, 1.63, 18.013], [5.971, 1.598, 17.994], [6.55, 4.821, 21.926], [8.514, 4.831, 21.96], [9.049, -0.001, 20.972], [6.11, -0.003, 20.917]]}, "run_times": ["r²SCAN+rVV10 relaxation of a strained layer in VASP, 2 runs (32 atoms): 2,005 to 3,363 s each on 16 vCPUs (AMD EPYC, Intel Xeon).", "r²SCAN and HSE06 levels of a strained layer in VASP, 2 runs (32 atoms): 3,628 to 4,261 s each on 16 vCPUs (AMD EPYC).", "r²SCAN levels of a strained layer, without and with spin–orbit coupling, in VASP, 2 runs (32 atoms): 850 to 1,107 s each on 16 vCPUs (AMD EPYC).", "r²SCAN relaxation of the superlattice in VASP (128 atoms): 2,439 s on 60 vCPUs (AMD EPYC)."]}